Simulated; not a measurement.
{"series": "Sb adatoms at steps of Pd", "what_changes": "the step", "about": "These values are gathered from the members' own records, and the series may have further members that aren't given here. A pair of members is compared in the methods that have both. The methods disagree on it if two put it in opposite orders, each by more than any stated margin, and it's otherwise too close to tell if one is within that margin. Signs are counted likewise. A percentage is null where the mean size is within the margin. Agreement between methods doesn't show that they're right.", "quantities": [{"quantity": "barrier for hopping along the step's foot, in eV", "methods_and_checks": ["Plane-wave PAW in the DFT code. Sites and paths were searched on a learned potential that was corrected to each member's first method, and were converged in every semilocal one, while any hybrid's values are single points. The steps lie only four to six rows apart, and wider terraces weren't tried. That, the slab's thinness and its k-mesh can each move a small value by a large part of itself. A barrier for hopping is the highest saddle on the lowest route that was found from the adatom's lowest site to a copy of it, less that site's energy. Against 5 measured barriers along steps, r²SCAN+rVV10's median error is 35% (0.27 eV), and against 10 measured Ehrlich–Schwoebel barriers it is 0.15 eV (120% of their mean size), with 0.68 eV the worst. PBEsol's are 39% and 136%, and RPBE's 30% and 98%. Always guessing the median measured value would err by 18% and 0.05 eV (44%), so both miss our marks. It was noticed afterwards that one measured descent probably counts from a trap at the step's brink. Counted so, r²SCAN+rVV10's median error falls to 0.10 eV (85%), which still misses. Real steps have kinks, at which descent can be easier."], "members": [{"member": "a B step (with a triangular microfacet) of Pd(111)", "note": "Its own record lists a doubt.", "PBEsol": 0.607, "r²SCAN+rVV10": 0.623, "RPBE": 0.514}, {"member": "a close-packed step of Pd(100)", "note": "Its own record lists a doubt.", "PBEsol": 0.6, "r²SCAN+rVV10": 0.594, "RPBE": 0.539}, {"member": "an A step (with a square microfacet) of Pd(111)", "note": "Its own record lists a doubt.", "PBEsol": 0.542, "r²SCAN+rVV10": 0.509, "RPBE": 0.487}], "agreement": {"margin": 0.02, "all methods": {"on_each_member's_sign": {"agree": 3, "disagree": 0}, "on_each_pair's_order": {"agree": 2, "disagree": 1}}, "r²SCAN+rVV10 against PBEsol": {"on_each_member's_sign": {"agree": 3, "disagree": 0}, "on_each_pair's_order": {"agree": 2, "disagree": 0, "too_close_to_tell": 1}, "mean_difference": -0.00767, "mean_absolute_difference_as_percent_of_the_mean_size": 3.1, "mean_absolute_difference_in_changes_between_members_as_percent_of_their_mean_size": 75.4}, "RPBE against PBEsol": {"on_each_member's_sign": {"agree": 3, "disagree": 0}, "on_each_pair's_order": {"agree": 2, "disagree": 0, "too_close_to_tell": 1}, "mean_difference": -0.0697, "mean_absolute_difference_as_percent_of_the_mean_size": 11.9, "mean_absolute_difference_in_changes_between_members_as_percent_of_their_mean_size": 58.5}}}, {"quantity": "Ehrlich–Schwoebel barrier, by a hop, in eV", "methods_and_checks": ["Plane-wave PAW in the DFT code. Sites and paths were searched on a learned potential that was corrected to each member's first method, and were converged in every semilocal one, while any hybrid's values are single points. The steps lie only four to six rows apart, and wider terraces weren't tried. That, the slab's thinness and its k-mesh can each move a small value by a large part of itself. An Ehrlich–Schwoebel barrier is the descent's saddle less that of the terrace's hop. Against 5 measured barriers along steps, r²SCAN+rVV10's median error is 35% (0.27 eV), and against 10 measured Ehrlich–Schwoebel barriers it is 0.15 eV (120% of their mean size), with 0.68 eV the worst. PBEsol's are 39% and 136%, and RPBE's 30% and 98%. Always guessing the median measured value would err by 18% and 0.05 eV (44%), so both miss our marks. It was noticed afterwards that one measured descent probably counts from a trap at the step's brink. Counted so, r²SCAN+rVV10's median error falls to 0.10 eV (85%), which still misses. Real steps have kinks, at which descent can be easier."], "members": [{"member": "a B step (with a triangular microfacet) of Pd(111)", "note": "Its own record lists a doubt."}, {"member": "a close-packed step of Pd(100)", "note": "Its own record lists a doubt.", "PBEsol": 0.419, "r²SCAN+rVV10": 0.473, "RPBE": 0.346}, {"member": "an A step (with a square microfacet) of Pd(111)", "note": "Its own record lists a doubt.", "PBEsol": 0.849, "r²SCAN+rVV10": 0.913, "RPBE": 0.789}]}, {"quantity": "Ehrlich–Schwoebel barrier, by exchange, in eV", "methods_and_checks": ["Plane-wave PAW in the DFT code. Sites and paths were searched on a learned potential that was corrected to each member's first method, and were converged in every semilocal one, while any hybrid's values are single points. The steps lie only four to six rows apart, and wider terraces weren't tried. That, the slab's thinness and its k-mesh can each move a small value by a large part of itself. An Ehrlich–Schwoebel barrier is the descent's saddle less that of the terrace's hop. Against 5 measured barriers along steps, r²SCAN+rVV10's median error is 35% (0.27 eV), and against 10 measured Ehrlich–Schwoebel barriers it is 0.15 eV (120% of their mean size), with 0.68 eV the worst. PBEsol's are 39% and 136%, and RPBE's 30% and 98%. Always guessing the median measured value would err by 18% and 0.05 eV (44%), so both miss our marks. It was noticed afterwards that one measured descent probably counts from a trap at the step's brink. Counted so, r²SCAN+rVV10's median error falls to 0.10 eV (85%), which still misses. Real steps have kinks, at which descent can be easier."], "members": [{"member": "a B step (with a triangular microfacet) of Pd(111)", "note": "Its own record lists a doubt."}, {"member": "a close-packed step of Pd(100)", "note": "Its own record lists a doubt.", "PBEsol": -0.381, "r²SCAN+rVV10": -0.364, "RPBE": -0.435}, {"member": "an A step (with a square microfacet) of Pd(111)", "note": "Its own record lists a doubt.", "PBEsol": 0.158, "r²SCAN+rVV10": 0.146, "RPBE": 0.097}]}, {"quantity": "energy at the step's foot, from the terrace, in eV", "methods_and_checks": ["Plane-wave PAW in the DFT code. Sites and paths were searched on a learned potential that was corrected to each member's first method, and were converged in every semilocal one, while any hybrid's values are single points. The steps lie only four to six rows apart, and wider terraces weren't tried. That, the slab's thinness and its k-mesh can each move a small value by a large part of itself. It is negative where the step's foot binds the adatom more strongly than the terrace does. It wasn't checked against measurements."], "members": [{"member": "a B step (with a triangular microfacet) of Pd(111)", "note": "Its own record lists a doubt."}, {"member": "a close-packed step of Pd(100)", "note": "Its own record lists a doubt.", "PBEsol": -0.323, "r²SCAN+rVV10": -0.275, "RPBE": -0.215}, {"member": "an A step (with a square microfacet) of Pd(111)", "note": "Its own record lists a doubt.", "PBEsol": -1.003, "r²SCAN+rVV10": -0.985, "RPBE": -0.821}]}, {"quantity": "adsorption energy at the step's foot, in eV", "methods_and_checks": ["Plane-wave PAW in the DFT code. Sites and paths were searched on a learned potential that was corrected to each member's first method, and were converged in every semilocal one, while any hybrid's values are single points. The steps lie only four to six rows apart, and wider terraces weren't tried. That, the slab's thinness and its k-mesh can each move a small value by a large part of itself. An adsorption energy is from the clean slab and the free atom, and is negative where the atom binds. Against 26 measured adsorption energies of metal atoms, nearly all on metals, r²SCAN+rVV10's median error is 26% (0.53 eV; always guessing the measured median gives 15%), and it binds too strongly in 21. That misses our mark of 10%."], "members": [{"member": "a B step (with a triangular microfacet) of Pd(111)", "note": "Its own record lists a doubt.", "PBEsol": -5.865, "r²SCAN+rVV10": -5.483, "RPBE": -4.569}, {"member": "a close-packed step of Pd(100)", "note": "Its own record lists a doubt.", "PBEsol": -5.93, "r²SCAN+rVV10": -5.569, "RPBE": -4.64}, {"member": "an A step (with a square microfacet) of Pd(111)", "note": "Its own record lists a doubt.", "PBEsol": -5.923, "r²SCAN+rVV10": -5.544, "RPBE": -4.629}], "agreement": {"margin": 0.02, "all methods": {"on_each_member's_sign": {"agree": 3, "disagree": 0}, "on_each_pair's_order": {"agree": 2, "disagree": 0, "too_close_to_tell": 1}}, "r²SCAN+rVV10 against PBEsol": {"on_each_member's_sign": {"agree": 3, "disagree": 0}, "on_each_pair's_order": {"agree": 2, "disagree": 0, "too_close_to_tell": 1}, "mean_difference": 0.374, "mean_absolute_difference_as_percent_of_the_mean_size": 6.3, "mean_absolute_difference_in_changes_between_members_as_percent_of_their_mean_size": 32.3}, "RPBE against PBEsol": {"on_each_member's_sign": {"agree": 3, "disagree": 0}, "on_each_pair's_order": {"agree": 2, "disagree": 0, "too_close_to_tell": 1}, "mean_difference": 1.29, "mean_absolute_difference_as_percent_of_the_mean_size": 21.9, "mean_absolute_difference_in_changes_between_members_as_percent_of_their_mean_size": 9.2}}}]}